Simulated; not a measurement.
{"formula": "Ca4SbNSe", "space_group": "Cmcm", "property": "electric field gradients and quadrupole couplings", "method": {"name": "r²SCAN+rVV10", "program": "dft", "known_error": "In our tests on 74 crystals, 83 quadrupole couplings of various elements lay typically 10% from the measured ones, and within 25% four times in five, though small ones can be far off."}, "notes": ["The gradients are for atoms at rest. Vzz is the tensor's principal value of largest size. A coupling is the size of eQVzz/h, for the isotope's tabulated quadrupole moment Q (Stone, IAEA, INDC(NDS)-0833, 2021). A site's number counts its element's sites in the structure's order.", "Spin–orbit coupling is left out, which can move the gradients at and beside Sb. In our tests it moved some heavy elements' by next to nothing, and Bi's in Bi₂Se₃ by over half.", "The remaining notes are on the crystal's structure and ground state.", "Without spin–orbit coupling, a narrow gap in r²SCAN+rVV10 of a compound of Sb, Te, Hg or Tl can be too wide as well as too narrow."], "caution": "Some of these results are doubtful; see the notes after them.", "values": {"sites": {"Ca1": {"Vzz_1e21_V_per_m2": -4.23, "asymmetry": 0.91, "isotope": "43Ca", "quadrupole_coupling_size_MHz": 4.17, "highest_NQR_line_MHz": 0.814}, "Ca2": {"Vzz_1e21_V_per_m2": -5.69, "asymmetry": 0.62, "isotope": "43Ca", "quadrupole_coupling_size_MHz": 5.62, "highest_NQR_line_MHz": 1.15}, "Ca3": {"Vzz_1e21_V_per_m2": -10.6, "asymmetry": 0.32, "isotope": "43Ca", "quadrupole_coupling_size_MHz": 10.4, "highest_NQR_line_MHz": 2.21}, "Sb": {"Vzz_1e21_V_per_m2": -7.72, "asymmetry": 0.2, "Vzz_axis": "along b (towards a neighbouring Ca)", "isotope": "121Sb", "quadrupole_coupling_size_MHz": 101, "highest_NQR_line_MHz": 30.2}, "N": {"Vzz_1e21_V_per_m2": 1.84, "asymmetry": 0.0, "isotope": "14N", "quadrupole_coupling_size_MHz": 0.907, "highest_NQR_line_MHz": 0.68}, "Se": {"Vzz_1e21_V_per_m2": -3.31, "asymmetry": 0.33}}}, "structure": {"cell": {"a": 6.639, "b": 15.485, "c": 6.658}, "sites": [["Ca", "4c", 0, 0.0892, 0.25], ["Ca", "4c", 0, 0.4074, 0.25], ["Ca", "8d", 0.25, 0.25, 0], ["Sb", "4c", 0, 0.6064, 0.25], ["N", "4c", 0, 0.2472, 0.25], ["Se", "4c", 0, 0.8887, 0.25]], "relaxed_in": "r²SCAN+rVV10", "starting_structure": "a calculated one from the Alexandria database"}, "ground_state": {"method": "r²SCAN+rVV10", "program": "dft", "energy_above_hull_meV_per_atom": 83, "magnetic_order": "none"}, "notes_on_the_results": {"notes": ["By Löwdin's projections, Sb's p orbital along the axis of Vzz holds 1.46 electrons, and the two across it 1.42 each on average. These counts move charge from anions to cations, so they compare only between sites with like neighbours, and to about 0.03 electron. In our tests an imbalance of under 0.2 electron followed the gradient poorly.", "Where the asymmetry is near 1, Vzz's sign and axis say little."]}, "run_times": {"this_property": ["r²SCAN+rVV10 single point with electric field gradients (14 atoms, 120 k-points): 27 s on 4 vCPUs (AMD EPYC).", "r²SCAN+rVV10 single point (14 atoms, 120 k-points): 33 s on 4 vCPUs (AMD EPYC).", "Together these used 4.0 vCPU-minutes."]}}